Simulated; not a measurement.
{"formula": "Sr2CdUO6", "space_group": "P2_1/c", "property": "electric field gradients and quadrupole couplings", "method": {"name": "r²SCAN", "program": "dft", "known_error": "In our tests on 74 crystals, 83 quadrupole couplings of various elements lay typically 10% from the measured ones, and within 25% four times in five, though small ones can be far off."}, "notes": ["The gradients are for atoms at rest. Vzz is the tensor's principal value of largest size. A coupling is the size of eQVzz/h, for the isotope's tabulated quadrupole moment Q (Stone, IAEA, INDC(NDS)-0833, 2021). A site's number counts its element's sites in the structure's order. The gradients are calculated with harder PAW data than usual, which can change the gradients at elements other than U by about a tenth.", "Spin–orbit coupling is left out, which can move the gradients at and beside U. In our tests it moved some heavy elements' by next to nothing, and Bi's in Bi₂Se₃ by over half.", "The remaining notes are on the crystal's structure and ground state.", "Where empty 5f levels set the gap, that in r²SCAN can be far narrower than a hybrid functional's, and we haven't tested it against measurement.", "With spin–orbit coupling a gap in r²SCAN is usually too narrow, so it needn't be nearer the real one than the gap without."], "values": {"sites": {"Sr": {"Vzz_1e21_V_per_m2": -5.0, "asymmetry": 0.35, "isotope": "87Sr", "quadrupole_coupling_size_MHz": 36.8, "highest_NQR_line_MHz": 6.08}, "Cd": {"Vzz_1e21_V_per_m2": -1.67, "asymmetry": 0.63}, "U": {"Vzz_1e21_V_per_m2": 8.31, "asymmetry": 0.2, "Vzz_axis": "at 49° to its shortest bond (to O)"}, "O1": {"Vzz_1e21_V_per_m2": 2.56, "asymmetry": 0.52, "isotope": "17O", "quadrupole_coupling_size_MHz": 1.59, "highest_NQR_line_MHz": 0.454}, "O2": {"Vzz_1e21_V_per_m2": 2.61, "asymmetry": 0.48, "isotope": "17O", "quadrupole_coupling_size_MHz": 1.62, "highest_NQR_line_MHz": 0.466}, "O3": {"Vzz_1e21_V_per_m2": 2.81, "asymmetry": 0.01, "isotope": "17O", "quadrupole_coupling_size_MHz": 1.74, "highest_NQR_line_MHz": 0.521}}}, "structure": {"cell": {"a": 5.902, "b": 6.06, "c": 10.219, "beta": 124.8}, "sites": [["Sr", "4e", 0.2344, 0.0493, 0.7476], ["Cd", "2a", 0, 0, 0], ["U", "2d", 0.5, 0, 0.5], ["O", "4e", 0.1677, 0.19, 0.4526], ["O", "4e", 0.2547, 0.7191, 0.4424], ["O", "4e", 0.3637, 0.0391, 0.2633]], "relaxed_in": "r²SCAN", "starting_structure": "a calculated one from the Materials Project"}, "ground_state": {"method": "r²SCAN", "program": "dft", "energy_above_hull_meV_per_atom": 2, "magnetic_order": "none"}, "run_times": {"this_property": ["r²SCAN single point with electric field gradients (20 atoms, 140 k-points, 800 eV cutoff): 25 s on 16 vCPUs (AMD EPYC)."]}}